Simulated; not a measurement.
{"formula": "CaMgAu2Ga", "space_group": "I-4m2", "property": "relaxed structure and formation energy", "method": {"name": "r²SCAN", "program": "our DFT code", "known_error": "On alloys and other crystals with few anions or none in our tests, it missed measured formation enthalpies by 0.05 eV per atom and volumes by 1.5% on average. Its competing phases and elements may have used any of our builds. Put on one zero, their energies agreed within 0.13 meV per atom in nine of ten, but about one magnetic run in fifty ended in another state."}, "notes": ["A learned potential took the relaxation's first steps, and DFT finished it. No distortion of lower symmetry was looked for, except any that an order of spins or orbitals brings, so the crystal may be unstable against one.", "The values with spin–orbit coupling rest on a further run, with no atom moved. All the others leave it out. In our tests on six compounds, our DFT code and VASP differed by 0.01 eV per atom on average in the coupling's effect on the formation energy.", "The hull is built from a list of measured and predicted phases of these elements, in the same method. Most of those were relaxed by a learned potential and then loosely by DFT, which in a few left the potential's cell as it was.", "In our tests the cohesive energies of 22 transition metals missed by 0.4 eV per atom on average, and a compound carries its elements' errors in proportion.", "The states at the Fermi level are averaged over about 0.1 eV.", "The formation energy is relative to fcc Ca, hcp Mg, fcc Au and α-Ga.", "Our list of phases has no other structure of this formula, so none was compared."], "structure": {"cell": {"a": 4.155, "c": 12.208}, "sites": [["Ca", "2a", 0, 0, 0], ["Mg", "2c", 0, 0.5, 0.25], ["Au", "4e", 0, 0, 0.3878], ["Ga", "2d", 0, 0.5, 0.75]], "relaxed_in": "r²SCAN", "before_relaxation": {"source": "a calculated one from the Alexandria database", "space_group": "I-4m2", "cell": {"a": 4.171, "c": 12.496}, "sites": [["Ca", "2a", 0, 0, 0], ["Mg", "2c", 0, 0.5, 0.25], ["Au", "4e", 0, 0, 0.3887], ["Ga", "2d", 0, 0.5, 0.75]]}}, "values": {"formation_energy_eV_per_atom": -0.641, "energy_above_hull_meV_per_atom": 69, "cohesive_energy_eV_per_atom": 3.34, "band_gap_eV": 0.0, "states_at_fermi_level_per_eV_per_atom": 0.47, "unenhanced_sommerfeld_coefficient_mJ_per_K2_per_mol_of_atoms": 1.12, "density_g_per_cm3": 8.32, "volume_Å3_per_atom": 21.08, "magnetic_order": "none", "formation_energy_with_spin_orbit_eV_per_atom": -0.659, "band_gap_with_spin_orbit_eV": 0.0, "states_at_fermi_level_with_spin_orbit_per_eV_per_atom": 0.47, "dimensions_of_bonding": 3, "is_polar": false, "nearest_neighbours_Å": {"Au–Ga": 2.67, "Mg–Au": 2.67, "Ca–Au": 3.24}, "neighbours": {"Ca": "8 Au at 3.24 Å, 4 Mg at 3.69 Å and 4 Ga at 3.69 Å", "Mg": "4 Au at 2.67 Å, 4 Ga at 2.94 Å and 4 Ca at 3.69 Å", "Au": "2 Mg at 2.67 Å, 2 Ga at 2.67 Å, 1 Au at 2.74 Å and 4 Ca at 3.24 Å", "Ga": "4 Au at 2.67 Å, 4 Mg at 2.94 Å and 4 Ca at 3.69 Å"}, "lowest_mixture_of_other_formulas": [{"formula": "CaAuGa", "space_group": "Imm2", "share_of_atoms": 0.6, "formation_energy_eV_per_atom": -0.776, "structure_is_by_analogy": true}, {"formula": "MgAu", "space_group": "Pm-3m", "share_of_atoms": 0.4, "formation_energy_eV_per_atom": -0.61, "structure_is_from": "the Materials Project"}], "energy_above_that_mixture_meV_per_atom": 69}, "notes_on_the_results": {"notes": ["The CaAuGa in the mixture lies 7 meV per atom below a measured form, which is in space group Pnma (COD 1510615).", "No lower state came from starting with parallel spins."]}, "run_times": {"relaxation_and_ground_state": ["The learned potential PET-MAD, first guess at the structure, which DFT may not use (5 atoms): 12 s on 4 vCPUs (AMD EPYC).", "Our DFT code, r²SCAN single point, 5 runs (5 atoms): from 8 s (288 k-points, light settings) to 14 s (800 k-points) on 4 vCPUs (AMD EPYC), summing to 54 s.", "Our DFT code, r²SCAN relaxation, 2 runs (5 atoms): 15 s (400 k-points, 4 steps) and 28 s (800 k-points, 5 steps) on 4 vCPUs (AMD EPYC).", "Our DFT code, r²SCAN single point with band energies (5 atoms, 400 k-points, bands at 184 k-points): 29 s on 4 vCPUs (AMD EPYC).", "Our DFT code, r²SCAN single point with density of states (5 atoms, 243 k-points, 1,944-point k-mesh for the density of states): 26 s on 4 vCPUs (AMD EPYC).", "Our DFT code, r²SCAN+SOC single point with density of states (5 atoms, 243 k-points, 1,944-point k-mesh for the density of states): 17 s on 16 vCPUs (AMD EPYC).", "Together these used 15 vCPU-minutes."]}}